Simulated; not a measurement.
{"formula": "NiPt3B", "space_group": "R-3m", "property": "magnetic ground state among collinear orders", "method": {"name": "r²SCAN", "program": "dft", "known_error": "On metals of V to Ni other than oxides and halides in our tests, it told rightly whether a magnet has a net moment or is an antiferromagnet in 82 of 96, made strong magnets' net moments 14% too large on average, and gave moments to 13 of 22 that have no magnetic order. Its competing phases and elements may have used any of our builds. Put on one zero, their energies agreed within 0.13 meV per atom in nine of ten, but about one magnetic run in fifty ended in another state."}, "notes": ["The moments are spins alone, and a site's is that within a sphere whose radius is about 0.4 of its atom's shortest bond.", "The values with spin–orbit coupling rest on a further run, with no atom moved and the spins started along c. All the others leave it out.", "Plain r²SCAN's moments in the antiferromagnetic metals that we tested were about right where the measured ones are large, but 1 to 2 μB too high where those are about 2 μB or less. Plain r²SCAN also gives moments, small or large, to many metals that have no magnetic order."], "caution": "Some of these results are doubtful; see the notes after them.", "values": {"magnetic_order": "antiferromagnetic", "kind_of_order_is_decided_in_this_method": true, "net_moment_μB_per_formula_unit": 0.0, "site_moments_μB": {"Ni": [1.16, -1.16]}, "with_spin_orbit": {"sizes_of_spin_moments_μB": {"Ni": 1.14}}, "without_it_on_the_same_k_points": {"sizes_of_spin_moments_μB": {"Ni": 1.16}}, "list_of_orders_from_another_structure_or_filling": [{"order": "the ground state's order (spins opposed in none of the Ni–Ni pairs at 2.71 Å and 2/3 at 4.04 Å)", "energy_meV_per_magnetic_atom": -101}, {"order": "spins opposed in none of the Ni–Ni pairs at 2.71 Å and 1/3 at 4.04 Å", "energy_meV_per_magnetic_atom": -97}, {"order": "spins opposed in none of the Ni–Ni pairs at 2.71 Å and all at 4.04 Å", "energy_meV_per_magnetic_atom": -14.6}, {"order": "spins opposed in all of the Ni–Ni pairs at 2.71 Å and 1/3 at 4.04 Å", "energy_meV_per_magnetic_atom": -13.7}, {"order": "parallel spins", "energy_meV_per_magnetic_atom": 0}]}, "structure": {"cell": {"a": 5.508, "c": 15.637}, "sites": [["Ni", "6c", 0, 0, 0.0878], ["Pt", "18h", 0.1665, 0.8335, 0.2416], ["B", "6c", 0, 0, 0.3335]], "relaxed_in": "r²SCAN", "starting_structure": "a calculated one from the Alexandria database"}, "ground_state": {"method": "r²SCAN", "program": "dft", "energy_above_hull_meV_per_atom": 72}, "notes_on_the_results": {"notes": ["By their coarse meshes of k-points, the list's energies can be several meV off.", "Spins are parallel out to 2.75 Å, and opposed in 2/3 of the Ni–Ni pairs at 4.02 Å and in 2/3 at 5.51 Å. The spins form alternating (110) layers, 2.8 Å apart.", "This is the lowest state found from nine collinear starts. The list's distances and energies, per Ni, are from rougher runs with fewer k-points, on the structure to which parallel spins first relaxed. With the two compared states relaxed and with the full k-points, this state lies 31 meV per Ni below parallel spins. The list leaves out further states, from −11.2 up.", "Parallel spins gain 77 meV per Ni by a distortion that changes the crystal's symmetry, to which an opposed order led, and the comparison allows for that.", "The list is from before parallel spins gained 77 meV per Ni, so its differences hold much of that gain, and aren't couplings of the spins."]}}